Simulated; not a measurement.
{"molecule": "Zr(OMe)3", "what": "How trimethoxozirconium ionises, takes up an electron and breaks into ions, in the gas", "formula": "C3H9O3Zr", "ligands": {"OMe": "methoxo"}, "about": "Each species is calculated as one molecule in vacuum, in its lowest form found. Molecules are chosen to fill series, and some have never been made.", "series": ["The ions of M(OMe)3, in the gas", "The ions of ZrX3, in the gas", "The ions of ZrCl₃₋ₙ(OMe)ₙ, in the gas", "The ions of Zr(OMe)ₙ, in the gas", "Ions by the loss of OMe from M(OMe)3, in the gas", "Ions by the loss of X from ZrX3, in the gas", "Ions by the loss of OMe from ZrCl₃₋ₙ(OMe)ₙ, in the gas", "Ions by the loss of OMe from Zr(OMe)ₙ, in the gas"], "method": {"program": "PySCF 2.15.1, with density fitting. Our own code converges most of its orbitals, by direct minimisation, moves the atoms, and does some of its sums in a faster order.", "structures": "Relaxed in ωB97X-D3(BJ) and def2-TZVP (def2-SVP on C and H past 12 atoms), with core potentials beyond Kr, and with diffuse s and p functions for an anion. Differences of its forces gave the harmonic vibrations. Hirshfeld's charges and spins rest on spherical, spin-restricted Hartree–Fock atoms in their ground configurations, with fractional fillings.", "search": "A neutral's shapes, conformers and spins were searched with the learned potential OrbMol-v2, and then with DFT. Each ion was relaxed in its likely spins, first in def2-SVP, from the neutral's structure, from forms that the potential proposed and, with up to 8 atoms, from stretched and bent ones. It's the lowest form that any start reached, even if its bonds changed. Other isomers weren't searched for, and may lie lower.", "energies": "Differences of single points on those structures, with all electrons and scalar relativity (X2C), in x2c-TZVPPall with diffuse s, p and d functions (on H, x2c-TZVPall with a diffuse s). Each electronic state is the lowest found in ωB97X-D3(BJ), and the other methods start from it. Open shells are unrestricted, and so is a singlet where that was found to lower it. The main method is ωB97M-V, whose VV10 term is added after convergence, and B2GP-PLYP is a double hybrid. Each species has the spin that is lowest in ωB97M-V, unless all three other functionals put another lower. PBE0, and r²SCAN more so, tend to spread a hole or an extra electron too widely, which makes such ions too stable. An anion counts only if it holds its electron, in ωB97M-V and at its own structure, since the energy of one that doesn't depends on the basis.", "CCSD(T)": "On BHandHLYP's determinant of the same state, in x2c-QZVPPall with diffuse s to f functions (on H, x2c-TZVPPall with diffuse s and p). The empty orbitals are cut to the natural ones with fillings over about 10⁻⁴, and MP2 adds the rest. The valence is correlated, with the outer core of groups 1 to 12 and the filled d shell of groups 13 and 14. It isn't extrapolated to a complete basis.", "shared_terms": "Every method's value includes the same spin–orbit shift, from two-component X2C with Boettger's screening, in a split-valence basis, with 30% exact and 70% non-collinear Slater exchange, whose spin part is scaled where a transition metal's spin would otherwise change. In tests that scaling itself lowered a state by up to 0.14 eV (2% of an ionisation energy), and which states had it isn't recorded. The shift can also miss much of a degenerate level's lowering, which matters most in small radicals of heavy metals. Adiabatic values and thresholds are for 0 K, with the same unscaled zero-point energies. Vertical ones have none. An affinity is positive where the anion lies below the neutral.", "neutrals_whose_search_was_refined_in_PBE0-D3(BJ)_in_dft": ["Zr(OMe)3", "OCH3"]}, "checks_against_measurements": ["On 24 measured vertical ionisation energies of transition metals' compounds (d⁰ and d¹⁰ halides and oxides, metallocenes and two carbonyls), ωB97M-V is off by a mean of 0.22 eV (2.3%), which passes the limit of 5% that was set beforehand, as do its trends. It had no case like this one, so this counts as unchecked.", "On 23 measured adiabatic ionisation energies of transition metals' compounds (small oxides, carbonyls, Cp compounds and three monofluorides), ωB97M-V is off by a mean of 0.22 eV (2.9%), which passes the limit of 5% that was set beforehand, as do its trends. It had no case like this one, so this counts as unchecked.", "On 36 measured adiabatic electron affinities of transition metals' compounds (mostly oxides and carbonyls, with only two halides), ωB97M-V is off by a mean of 0.20 eV (9.8%), which passes the limit of 12% that was set beforehand, as do its trends. It had no case like this one, so this counts as unchecked.", "On 14 measured vertical detachment energies (two thirds of them of metal halides' closed-shell anions), ωB97M-V is off by a mean of 0.13 eV (2.7%), but that is too few to judge. It gave no value for 1 more. Its mean signed error is -2.0%, and its largest is 0.22 eV. Its differences between related molecules are 17% off, and 5 of the 5 that are clearly not zero have the right sign. The other methods' mean errors are PBE0-D3(BJ) 11.1% on 14, r²SCAN-D4 15.0% on 14, B2GP-PLYP-D3(BJ) 5.4% on 14, CCSD(T) 1.2% on 14.", "On 16 measured thresholds of dissociative ionisation (of halomethanes, three hydrides and three carbonyls), ωB97M-V is off by a mean of 0.25 eV (2.1%), which passes the limit of 3% that was set beforehand, as do its trends. It had no case like this one, so this counts as unchecked.", "Vertical affinities and the other thresholds have no check of their own."], "check_of_the_search": "120 of these molecules, of up to 25 atoms, were drawn at random and calculated again from other starts, with twice the search. Of 63 main-group ones, 59 kept their ionisation energies and adiabatic affinity within 0.05 eV (about 0.5% of an ionisation energy), and in 1 a value changed by over 0.2 eV or only one search found the ion. Of 57 with a transition metal, 54 kept their ionisation energies and adiabatic affinity within 0.05 eV (about 0.5% of an ionisation energy), and in none a value changed by over 0.2 eV or only one search found the ion.", "check_in_a_second_code": "Psi4 1.11 repeated ωB97M-V's single points for 56 small molecules drawn at random, from its own first guess and with no search for the electronic state. Of 99 adiabatic ionisation energies and affinities, 88 agree within 0.02 eV (about 0.2% of an ionisation energy, or 1% of an affinity), and 9 differ by over 0.1 eV. In 8 of those Psi4's total energies are the higher, as they would be if it stopped in a higher state. The median difference is 0.3 meV. ", "doubts": ["Some of these results are doubtful; see the notes after them."], "ionisation": {"vertical_ionisation_energy": {"eV": {"ωB97M-V": 6.08, "PBE0-D3(BJ)": 6.1, "r²SCAN-D4": 6.08, "B2GP-PLYP-D3(BJ)": 6.02, "CCSD(T)": 6.09}, "agreement": "They agree on its sign, and span 0.08 eV (1% of ωB97M-V's).", "of_which_eV": {"spin–orbit": 0.0}}, "adiabatic_ionisation_energy": {"eV": {"ωB97M-V": 5.87, "PBE0-D3(BJ)": 5.88, "r²SCAN-D4": 5.87, "B2GP-PLYP-D3(BJ)": 5.82, "CCSD(T)": 5.89}, "agreement": "They agree on its sign, and span 0.07 eV (1% of ωB97M-V's).", "of_which_eV": {"zero-point": 0.05, "spin–orbit": 0.0}}, "the_ion's_relaxation_from_the_neutral's_structure_in_ωB97M-V_eV": -0.25, "the_orbital_that_is_emptied_in_ωB97M-V": {"percent_on": {"Zr 4d": 61, "Zr 5s": 35}, "rms_radius_Å": 1.7, "without_that_electron_it_is_a": "singlet"}}, "attachment": {"vertical_electron_affinity": {"eV": {"ωB97M-V": 0.17, "PBE0-D3(BJ)": 0.14, "r²SCAN-D4": 0.1, "B2GP-PLYP-D3(BJ)": 0.25, "CCSD(T)": 0.35}, "agreement": "They agree on its sign, and span 0.25 eV (147% of ωB97M-V's).", "of_which_eV": {"spin–orbit": 0.0}}, "adiabatic_electron_affinity": {"eV": {"ωB97M-V": 0.25, "PBE0-D3(BJ)": 0.2, "r²SCAN-D4": 0.17, "B2GP-PLYP-D3(BJ)": 0.3, "CCSD(T)": 0.4}, "agreement": "They agree on its sign, and span 0.23 eV (92% of ωB97M-V's).", "of_which_eV": {"zero-point": 0.06, "spin–orbit": 0.0}}, "anion's_vertical_detachment_energy": {"eV": {"ωB97M-V": 0.25, "PBE0-D3(BJ)": 0.2, "r²SCAN-D4": 0.16, "B2GP-PLYP-D3(BJ)": 0.31, "CCSD(T)": 0.41}, "agreement": "They agree on its sign, and span 0.25 eV (100% of ωB97M-V's).", "of_which_eV": {"spin–orbit": 0.0}}, "the_ion's_relaxation_from_the_neutral's_structure_in_ωB97M-V_eV": -0.02, "the_extra_electron's_orbital_in_the_relaxed_anion_in_ωB97M-V": {"percent_on": {"Zr 5s": 46, "Zr 4d": 45, "beyond the free atoms' filled and partly filled shells": 7}, "rms_radius_Å": 2.5, "without_that_electron_it_is_a": "doublet"}}, "breaking": {"a_threshold_is": "The least energy that an electron has to bring, for two parts at rest in their lowest forms. An ion can appear later than that, since no barrier or rate of breaking is calculated, and attachment happens only at the molecule's resonances, which aren't calculated either. A negative threshold means that the step gives out energy. To break a bond into neutrals or an ion pair, an electron usually has to excite the molecule first, which can take several eV more than the energy given. Only the breaks that are listed were calculated, and another, such as one within a ligand or the loss of H2 or HX, may need less.", "breaks": [{"parts": [{"species": "Zr(OMe)2", "name": "dimethoxozirconium", "spins": {"Zr(OMe)2": "singlet", "Zr(OMe)2⁺": "doublet", "Zr(OMe)2⁻": "doublet"}, "in_ωB97M-V_eV": {"adiabatic ionisation energy": 5.78, "adiabatic electron affinity": 0.63}}, {"species": "OCH3", "name": "methoxy radical", "spins": {"OCH3": "doublet", "OCH3⁺": "singlet", "OCH3⁻": "singlet"}, "in_ωB97M-V_eV": {"adiabatic ionisation energy, to OCH3⁺ (rearranged)": 7.17, "adiabatic electron affinity": 1.46}, "notes": ["OCH3⁺ has 1 stretched or broken C–H bond (1.89 Å) and 1 new O–H contact at a bonding distance (0.98 Å).", "In the search's def2-SVP, the lowest form with the neutral's bonds is a triplet 3.5 eV higher, which may not be a minimum."]}], "thresholds": [{"bond dissociation energy at 0 K": "Zr(OMe)3 → Zr(OMe)2 + OCH3", "eV": {"ωB97M-V": 5.08, "PBE0-D3(BJ)": 5.03, "r²SCAN-D4": 5.03, "B2GP-PLYP-D3(BJ)": 5.27, "CCSD(T)": 5.23}, "agreement": "They agree on its sign, and span 0.24 eV (5% of ωB97M-V's).", "of_which_eV": {"zero-point": -0.13, "spin–orbit": -0.02}}, {"dissociative ionisation": "e⁻ + Zr(OMe)3 → Zr(OMe)2⁺ + OCH3 + 2 e⁻", "eV": {"ωB97M-V": 10.86, "PBE0-D3(BJ)": 10.71, "r²SCAN-D4": 10.68, "B2GP-PLYP-D3(BJ)": 10.93, "CCSD(T)": 11.04}, "agreement": "They agree on its sign, and span 0.36 eV (3% of ωB97M-V's).", "of_which_eV": {"zero-point": -0.1, "spin–orbit": 0.0}, "dissociation_energy_of_Zr(OMe)3⁺_into_these_in_ωB97M-V_eV": 4.99}, {"dissociative ionisation": "e⁻ + Zr(OMe)3 → Zr(OMe)2 + OCH3⁺ (rearranged) + 2 e⁻", "eV": {"ωB97M-V": 12.26, "PBE0-D3(BJ)": 12.39, "r²SCAN-D4": 12.47, "B2GP-PLYP-D3(BJ)": 12.44, "CCSD(T)": 12.37}, "agreement": "They agree on its sign, and span 0.21 eV (2% of ωB97M-V's).", "of_which_eV": {"zero-point": -0.01, "spin–orbit": -0.02}, "dissociation_energy_of_Zr(OMe)3⁺_into_these_in_ωB97M-V_eV": 6.38}, {"dissociative attachment": "e⁻ + Zr(OMe)3 → Zr(OMe)2⁻ + OCH3", "eV": {"ωB97M-V": 4.45, "PBE0-D3(BJ)": 4.46, "r²SCAN-D4": 4.49, "B2GP-PLYP-D3(BJ)": 4.62, "CCSD(T)": 4.54}, "agreement": "They agree on its sign, and span 0.17 eV (4% of ωB97M-V's).", "of_which_eV": {"zero-point": -0.17, "spin–orbit": 0.0}, "dissociation_energy_of_Zr(OMe)3⁻_into_these_in_ωB97M-V_eV": 4.71}, {"dissociative attachment": "e⁻ + Zr(OMe)3 → Zr(OMe)2 + OCH3⁻", "eV": {"ωB97M-V": 3.62, "PBE0-D3(BJ)": 3.65, "r²SCAN-D4": 3.65, "B2GP-PLYP-D3(BJ)": 3.77, "CCSD(T)": 3.69}, "agreement": "They agree on its sign, and span 0.15 eV (4% of ωB97M-V's).", "of_which_eV": {"zero-point": -0.16, "spin–orbit": -0.02}, "dissociation_energy_of_Zr(OMe)3⁻_into_these_in_ωB97M-V_eV": 3.88}, {"ion pair": "e⁻ + Zr(OMe)3 → Zr(OMe)2⁺ + OCH3⁻ + e⁻", "eV": {"ωB97M-V": 9.4, "PBE0-D3(BJ)": 9.34, "r²SCAN-D4": 9.29, "B2GP-PLYP-D3(BJ)": 9.43, "CCSD(T)": 9.5}, "agreement": "They agree on its sign, and span 0.21 eV (2% of ωB97M-V's).", "of_which_eV": {"zero-point": -0.13, "spin–orbit": 0.0}}]}], "notes": ["In ωB97M-V the lowest dissociative ionisation here is e⁻ + Zr(OMe)3 → Zr(OMe)2⁺ + OCH3 + 2 e⁻, at 10.86 eV. It's the lowest in the other methods too.", "In ωB97M-V the lowest dissociative attachment here is e⁻ + Zr(OMe)3 → Zr(OMe)2 + OCH3⁻, at 3.62 eV. It's the lowest in the other methods too."]}, "structures": [{"species": "Zr(OMe)3", "spin": "doublet", "⟨S²⟩_in_ωB97M-V": 0.75, "in_ωB97X-D3(BJ)": {"parts": [{"part": "Zr", "count": 1, "Hirshfeld_charge_e": 0.67, "Hirshfeld_spin": 0.96}, {"part": "OMe", "count": 3, "distances_Å": {"Zr–O": 1.932}, "Hirshfeld_charge_e": -0.22, "Hirshfeld_spin": 0.01}], "angles_degrees": {"O–Zr–O": [120]}, "zero_point_energy_eV": 3.387, "atoms_Å": "Zr 0.000 0.000 0.000; C -3.138 -0.938 0.596; O -1.820 -0.556 0.333; H -3.535 -0.403 1.477; H -3.194 -2.023 0.796; H -3.788 -0.714 -0.268; C 1.475 -0.840 -2.863; O 0.868 -0.476 -1.659; H 1.594 0.040 -3.519; H 0.868 -1.591 -3.399; H 2.476 -1.271 -2.680; C 1.665 1.801 2.250; O 0.953 1.039 1.321; H 1.881 1.206 3.156; H 1.084 2.690 2.552; H 2.625 2.143 1.825"}}, {"species": "Zr(OMe)3⁺", "spin": "singlet", "starts_relaxed": {"by the learned potential": 32, "by DFT": 2}, "in_ωB97X-D3(BJ)": {"parts": [{"part": "Zr", "count": 1, "Hirshfeld_charge_e": 1.21}, {"part": "OMe", "count": 3, "distances_Å": {"Zr–O": 1.872}, "Hirshfeld_charge_e": -0.07}], "angles_degrees": {"O–Zr–O": [113]}, "zero_point_energy_eV": 3.434, "atoms_Å": "Zr 0.000 0.000 0.000; C -2.788 -1.428 0.993; O -1.652 -0.724 0.502; H -2.796 -2.447 0.579; H -3.699 -0.898 0.680; H -2.747 -1.471 2.091; C 1.726 -2.076 -1.873; O 0.970 -1.100 -1.164; H 1.904 -1.713 -2.896; H 1.163 -3.020 -1.912; H 2.689 -2.234 -1.366; C 1.786 0.875 2.618; O 1.012 0.607 1.453; H 1.933 -0.059 3.179; H 1.255 1.603 3.248; H 2.763 1.283 2.321"}}, {"species": "Zr(OMe)3⁻", "spin": "singlet", "spins_relaxed": ["singlet", "triplet"], "starts_relaxed": {"by the learned potential": 56, "by DFT": 4}, "in_ωB97X-D3(BJ)": {"parts": [{"part": "Zr", "count": 1, "Hirshfeld_charge_e": 0.09}, {"part": "OMe", "count": 3, "distances_Å": {"Zr–O": 1.957}, "Hirshfeld_charge_e": -0.36}], "angles_degrees": {"O–Zr–O": [120]}, "zero_point_energy_eV": 3.326, "atoms_Å": "Zr 0.000 0.000 0.000; C -3.144 -0.936 0.603; O -1.845 -0.564 0.330; H -3.522 -0.454 1.528; H -3.229 -2.033 0.743; H -3.829 -0.650 -0.222; C 1.501 -0.846 -2.856; O 0.882 -0.483 -1.679; H 1.544 0.004 -3.568; H 0.964 -1.675 -3.361; H 2.542 -1.186 -2.679; C 1.670 1.800 2.257; O 0.960 1.050 1.343; H 1.902 1.211 3.169; H 1.102 2.698 2.574; H 2.635 2.151 1.836"}}], "notes_on_the_results": {"doubts": ["The methods disagree on the spin of Zr(OMe)2: the triplet is lower in PBE0-D3(BJ) and r²SCAN-D4, by up to 0.05 eV. The relaxed Zr(OMe)2 is taken as the singlet in every method.", "In ωB97M-V, Zr(OMe)2 is a mixture of spins (⟨S²⟩ is 0.52, against 0.00 for a pure singlet), and no energy is corrected for that."]}, "run_times": ["ωB97X-D3(BJ) relaxations of a neutral species, with its vibrations, and its single points in four functionals and with spin–orbit coupling, and its ions at that structure, its Hartree–Fock orbitals and its dipole in small fields, in PySCF, 2 runs (11 to 16 atoms): 921 to 1,101 s each on 8 vCPUs (AMD EPYC).", "CCSD(T) in a quadruple-zeta basis, in PySCF, 6 runs (16 atoms): 756 to 5,640 s each on 32 vCPUs (AMD EPYC, Intel Xeon).", "search over the ions' shapes, conformers and spins, with the learned potential OrbMol-v2, 3 runs (5 to 16 atoms): 34 to 72 s each on 4 vCPUs (AMD EPYC, Intel Xeon).", "ωB97X-D3(BJ) relaxations of a cation, with its vibrations, and its single points in four functionals and with spin–orbit coupling, in PySCF, 2 runs (11 to 16 atoms): 540 to 576 s each on 8 vCPUs (AMD EPYC, Intel Xeon).", "ωB97X-D3(BJ) relaxations of an anion, with its vibrations, and its single points in four functionals and with spin–orbit coupling, in PySCF, 2 runs (11 to 16 atoms): 777 to 906 s each on 8 vCPUs (AMD EPYC, Intel Xeon).", "search over shapes, conformers and spins, with the learned potential OrbMol-v2 (11 atoms): 46 s on 4 vCPUs (AMD EPYC).", "CCSD(T) in a quadruple-zeta basis, in PySCF, 6 runs (11 atoms): 1,151 to 2,084 s each on 16 vCPUs (AMD EPYC).", "ωB97X-D3(BJ) relaxations of a neutral species, with its vibrations, and its single points in four functionals and with spin–orbit coupling, and its ions at that structure, its Hartree–Fock orbitals and its dipole in small fields, in PySCF (5 atoms): 64 s on 4 vCPUs (AMD EPYC).", "CCSD(T) in a quadruple-zeta basis, in PySCF, 3 runs (5 atoms): 11 to 30 s each on 4 vCPUs (AMD EPYC).", "ωB97X-D3(BJ) relaxations of a cation, with its vibrations, and its single points in four functionals and with spin–orbit coupling, in PySCF (5 atoms): 71 s on 4 vCPUs (AMD EPYC).", "ωB97X-D3(BJ) relaxations of an anion, with its vibrations, and its single points in four functionals and with spin–orbit coupling, in PySCF (5 atoms): 70 s on 4 vCPUs (AMD EPYC)."]}